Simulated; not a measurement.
{"formula": "Ba2Si5N8", "space_group": "Pmn2_1", "property": "point defect", "of": {"defect": "Si vacancy", "site": ["Si", "2a", 0, 0.6001, 0.4712]}, "method": {"name": "HSE06 supercell at one k-point, with the atoms held where r²SCAN left them after a search in PBEsol, and corrected for its size", "program": "VASP 6.6.1, with our DFT code for the band gap and the permittivities, and pydefect 0.10.1 for the correction"}, "notes": ["Only the nearest neighbours are listed, so longer bonds may be left out.", "The remaining notes are on the crystal's structure and ground state.", "The gap in r²SCAN is typically 20 to 30% too narrow, by our tests."], "caution": "Some of these results are doubtful; see the notes after them.", "values": {"host_band_gap_eV": 4.13, "stable_charges": null, "transition_levels": [{"charges": "+2/+1", "above_valence_band_eV": 0.58, "below_conduction_band_eV": 3.55}, {"charges": "+1/-1", "above_valence_band_eV": null, "below_conduction_band_eV": null}, {"charges": "-1/-2", "above_valence_band_eV": 1.98, "below_conduction_band_eV": 2.14}, {"charges": "-2/-3", "above_valence_band_eV": 2.07, "below_conduction_band_eV": 2.06}, {"charges": "-3/-4", "above_valence_band_eV": 2.73, "below_conduction_band_eV": 1.4}]}, "structure": {"cell": {"a": 5.784, "b": 6.968, "c": 9.387}, "sites": [["Ba", "2a", 0, 0.1201, 0], ["Ba", "2a", 0, 0.1442, 0.3676], ["Si", "2a", 0, 0.5804, 0.9072], ["Si", "2a", 0, 0.6001, 0.4712], ["Si", "2a", 0, 0.9475, 0.6903], ["Si", "4b", 0.2493, 0.6639, 0.1887], ["N", "2a", 0, 0.4235, 0.6031], ["N", "2a", 0, 0.5818, 0.0973], ["N", "2a", 0, 0.8014, 0.8386], ["N", "2a", 0, 0.8242, 0.5327], ["N", "4b", 0.2383, 0.0947, 0.6982], ["N", "4b", 0.2469, 0.554, 0.3611]], "relaxed_in": "r²SCAN", "starting_structure": "a calculated one from the Materials Project"}, "ground_state": {"method": "r²SCAN", "program": "our DFT code", "energy_above_hull_meV_per_atom": 0, "magnetic_order": "none"}, "notes_on_the_results": {"notes": ["Charges from +2 to −4 were calculated, in a supercell of 120 atoms whose images lie 11.7 Å apart. There, at one mean-value k-point, away from Γ, VASP relaxed 44 defect structures with PBEsol, and then, with r²SCAN, the best at each charge that the defect held. A relaxation stops, often at its first step in the second functional, once it is predicted to gain under 4 meV more in the first or 8 meV in the second, and that gain is counted. One that runs out of steps may have up to 50 meV left. The size correction (after Kumagai and Oba) uses a static permittivity of 10.2 to 12.2 by axis. Of three sites it is on the one that is lowest at a charge of −4, by 0.40 and 2.65 eV in PBEsol. Its other charges were started only there, and on another site its levels may differ. Of the four sites that Si has, only three were calculated.", "VASP then ran HSE06 on seven of the defect's structures and on the perfect cell, with the atoms held. Those are the states that were stable in r²SCAN or might become so, and the hybrid hasn't tested any other charge. The valence-band top is the perfect cell's highest level, moved by r²SCAN's step from its k-point to the true top, and the gap of 4.1 eV is HSE06's by our DFT code.", "At a charge of 0 it was run only without spin, between two states that have spin. So a lower state there may have been missed, and the level that skips it isn't settled.", "As the Fermi level rises through the gap, the defect's charge seems to go from +2 to +1, then −1, then −2, then −3, then −4. (+2/+1) lies 0.58 eV above the valence-band top and 3.55 eV below the conduction-band bottom. (+1/−1) isn't settled, and came out 1.13 eV above the valence-band top and 3.00 eV below the conduction-band bottom. It takes more than one electron at once (negative U), and there the charge 0 lies 0.11 eV higher. (−1/−2) lies 1.98 eV above the valence-band top and 2.14 eV below the conduction-band bottom. (−2/−3) lies 2.07 eV above the valence-band top and 2.06 eV below the conduction-band bottom. (−3/−4) lies 2.73 eV above the valence-band top and 1.40 eV below the conduction-band bottom.", "Counting from the valence-band top, the study from r²SCAN's energies, in the same gap, has (+2/+1) at 0.78 eV; (+1/−1) at 1.14 eV; (−1/−3) at 2.04 eV; (−3/−4) at 2.85 eV.", "At a charge of −4, its 4 nearest N (at first 1.66 to 1.79 Å away) move by 0.1 to 0.5 Å outwards. At a charge of −3, with one unpaired electron and 77% of the atoms' spin on one N, its 4 nearest N (at first 1.66 to 1.79 Å away) move about 0.2 Å outwards. At a charge of −2, its 4 nearest N (at first 1.66 to 1.79 Å away) move by up to 0.3 Å outwards and 0.2 Å inwards, and two N have formed a bond of 1.53 Å. At a charge of −1, with one unpaired electron and 63% of the atoms' spin on one N, one N atom nearby moves 1.2 Å, and then has 1 N at 1.39 Å, while one other N atom moves 0.6 Å. At a charge of +1, with one unpaired electron and 73% of the atoms' spin on one N, one N atom nearby moves 1.7 Å, into the empty site, and then has 2 N at 1.45 to 1.48 Å.", "At a charge of 0, HSE06 leaves a force of 1.6 eV/Å, net of any in the perfect cell, on an atom of a localised state that misses being stable by 0.11 eV, so that state might gain up to some tenths of an eV by relaxing.", "At a charge of −2 at least one starting structure didn't settle, or rearranged the whole cell, and is left out. At a charge of −2 or above, the vacancy's holes can bond the anions around it in many ways. So further starting structures brought those anions together, or moved one towards the empty site. The most promising new structures, if any, were also relaxed in r²SCAN, and count where it finds them clearly lower. A still lower one isn't ruled out.", "The charge −2 is stable by only 0.04 eV, which is within this method's error, so it may not be stable at all. HSE06 often makes so wide a gap too narrow, by a few tenths of an eV or, in the widest, by over 2 eV, so levels may lie further from one edge or both than is given, and one just inside the true gap may be missed."], "on_the_method": {"known_error": "This sort of defect wasn't checked systematically, but donors' levels deeper than 0.1 eV were 0.3 eV from measured ones on average, and anion vacancies' 0.5 eV."}}, "run_times": {"this_property": ["Our DFT code, r²SCAN single point (30 atoms, 24 k-points): 14 s on 4 vCPUs (AMD EPYC).", "Our DFT code, HSE06 single point with band energies (30 atoms, 18 k-points, bands at 2 k-points): 1.9 min on 16 vCPUs (AMD EPYC).", "Our DFT code, r²SCAN single point with band energies (30 atoms, 75 k-points, bands at 4 k-points): 9 s on 16 vCPUs (AMD EPYC).", "Our DFT code, r²SCAN DFPT Γ-point phonons, permittivity and Born charges with their ground state (30 atoms, 24 k-points, further k-points of its own for the field's response): 82 s on 16 vCPUs (AMD EPYC).", "pydefect, finite-size charge corrections, 43 runs: 2 to 4 s each on 4 vCPUs (AMD EPYC), summing to 2.0 min.", "Its runs, timed or not, include those on the perfect crystal, and the semilocal search for the defect's structures."]}}